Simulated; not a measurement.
{"formula": "Sr3LaMg4", "space_group": "P4/mmm", "property": "electric field gradients and quadrupole couplings", "method": {"name": "r²SCAN", "program": "dft", "known_error": "These runs use the DFT code's usual PAW data, as the ground state did."}, "notes": ["The gradients are for atoms at rest. Vzz is the tensor's principal value of largest size. A coupling is the size of eQVzz/h, for the isotope's tabulated quadrupole moment Q (Stone, IAEA, INDC(NDS)-0833, 2021). A site's number counts its element's sites in the structure's order.", "The gradients are those of the magnetic state, whose order, uneven filling of the orbitals or slight distortion can give a site a gradient or an asymmetry that the structure's symmetry forbids. Where it makes a site's atoms differ, the largest is given. An NQR line leaves out the hyperfine field of that order, which would split it."], "caution": "Some of these results are doubtful; see the notes after them.", "structure": {"cell": {"a": 4.142, "c": 16.576}, "sites": [["Sr", "1a", 0, 0, 0], ["Sr", "2g", 0, 0, 0.2565], ["La", "1b", 0, 0, 0.5], ["Mg", "2h", 0.5, 0.5, 0.1265], ["Mg", "2h", 0.5, 0.5, 0.3875]], "relaxed_in": "r²SCAN", "starting_structure": "a calculated one from the Alexandria database"}, "values": {"sites": {"Sr1": {"Vzz_1e21_V_per_m2": 0.17, "asymmetry": 0.0, "isotope": "87Sr", "quadrupole_coupling_size_MHz": 1.22, "highest_NQR_line_MHz": 0.204}, "Sr2": {"Vzz_1e21_V_per_m2": -0.9, "asymmetry": 0.0, "isotope": "87Sr", "quadrupole_coupling_size_MHz": 6.67, "highest_NQR_line_MHz": 1.11}, "La": {"Vzz_1e21_V_per_m2": 5.42, "asymmetry": 0.0, "Vzz_axis": "along c", "isotope": "139La", "quadrupole_coupling_size_MHz": 27.0, "highest_NQR_line_MHz": 5.79}, "Mg1": {"Vzz_1e21_V_per_m2": 0.02}, "Mg2": {"Vzz_1e21_V_per_m2": -0.01}}}, "ground_state": {"method": "r²SCAN", "program": "dft", "energy_above_hull_meV_per_atom": null, "magnetic_order": "ferromagnetic", "kind_of_order_is_decided_in_this_method": false}, "notes_on_the_results": {"notes": ["At Sr1, Sr2, Mg1 and Mg2, a coarser mesh of k-points may change the gradient by up to a quarter, or by 0.04 × 10²¹ V/m² where it is small.", "At Mg1 the asymmetry comes out as 0.00, and 25Mg's coupling and highest NQR line as 0.073 and 0.022 MHz. Only Vzz is given as a value, and it shows only that the gradient is near zero, since in a metal so small a one may be mostly the k-mesh's noise.", "At Mg2 the asymmetry comes out as 0.00, and 25Mg's coupling and highest NQR line as 0.051 and 0.015 MHz. Only Vzz is given as a value, and it shows only that the gradient is near zero, since in a metal so small a one may be mostly the k-mesh's noise.", "The remaining notes are on the crystal's structure and ground state.", "The magnetic order is undecided, since the lowest states are too close to rank with confidence. DFT often gives a metal weak moments that the real one lacks, so this one's may not be real.", "We don't give the energy above the hull, which is in doubt."]}, "run_times": {"this_property": ["r²SCAN single point with electric field gradients (8 atoms, 1,452 k-points, spin-polarised): 2.8 min on 4 vCPUs (Intel Xeon).", "r²SCAN single point with electric field gradients on a coarser k-mesh as a check (8 atoms, 676 k-points, spin-polarised): 3.3 min on 4 vCPUs (Intel Xeon).", "Together these used 24 vCPU-minutes."]}}